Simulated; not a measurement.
{"formula": "Ba2ZnSb2", "space_group": "Ibam", "property": "point defect", "of": {"defect": "Al on Zn's site"}, "method": {"name": "HSE06 supercell at one k-point, with the atoms held where r²SCAN+rVV10 left them after a search in PBEsol, and corrected for its size", "program": "VASP 6.6.1, with our DFT code for the band gap and the permittivities, and pydefect 0.10.1 for the correction", "known_error": "Twenty donors' levels were 0.13 eV from measured ones on average, but the eight deeper than 0.1 eV were 0.3 off and the worst 1.2."}, "notes": ["Charges from +1 to −1 were calculated, in a supercell of 50 atoms whose images lie 13.1 Å apart. There, at one mean-value k-point, away from Γ, VASP relaxed eight defect structures with PBEsol, and then, with r²SCAN+rVV10, the best at each charge that the defect held. A relaxation stops, often at its first step in the second functional, once it is predicted to gain under 4 meV more in the first or 8 meV in the second, and that gain is counted. One that runs out of steps may have up to 50 meV left. The size correction (after Kumagai and Oba) uses a static permittivity of 16 to 23 by axis.", "Only the nearest neighbours are listed, so longer bonds may be left out.", "A shallow level's depth isn't the hybrid's own, since the model takes its mass and permittivity from the study in r²SCAN.", "The remaining notes are on the crystal's structure and ground state.", "Without spin–orbit coupling, a narrow gap in r²SCAN+rVV10 of a compound of Sb, Te, Hg or Tl can be too wide as well as too narrow.", "With spin–orbit coupling a gap in r²SCAN+rVV10 is usually too narrow, so it needn't be nearer the real one than the gap without."], "caution": "Some of these results are doubtful; see the notes after them.", "values": {"host_band_gap_eV": 0.8, "stable_charges": [1, 0], "transition_levels": [{"charges": "+1/0", "above_valence_band_eV": 0.77, "below_conduction_band_eV": 0.03, "kind": "shallow donor"}]}, "structure": {"cell": {"a": 7.197, "b": 14.161, "c": 6.966}, "sites": [["Ba", "8j", 0.2038, 0.3632, 0], ["Zn", "4a", 0, 0, 0.25], ["Sb", "8j", 0.2054, 0.1104, 0]], "relaxed_in": "r²SCAN+rVV10", "starting_structure": "a measured one from the Crystallography Open Database"}, "ground_state": {"method": "r²SCAN+rVV10", "program": "our DFT code", "energy_above_hull_meV_per_atom": 0, "magnetic_order": "none"}, "notes_on_the_results": {"notes": ["VASP then ran HSE06 on two of the defect's structures and on the perfect cell, with the atoms held. Those are the states that were stable in r²SCAN or might become so, and the hybrid hasn't tested any other charge. The valence-band top is the perfect cell's highest level, moved by r²SCAN's step from its k-point to the true top, and the gap of 0.8 eV is HSE06's by our DFT code. These values leave out spin–orbit coupling, which narrows the ground state's gap by 0.20 eV.", "As the Fermi level rises through the gap, the defect's charge goes from +1 to 0. (+1/0) is shallow: no deeper state of its electron was found, and a hydrogen-like model with a calculated band mass of 0.64 free-electron masses binds it by roughly 0.025 eV. No negative state was found to be stable in the gap.", "Counting from the valence-band top, the study from r²SCAN+rVV10's energies, in the same gap, has (+1/0) shallow, about 0.025 eV from the conduction-band bottom by a hydrogen-like model.", "At a charge of +1, it has 4 Sb at 2.73 Å and 4 Ba at 3.48 Å, where Zn had 4 Sb at 2.77 Å and 4 Ba at 3.37 Å.", "In HSE06 some of the charge is in a band at a charge of 0, so that state is left out.", "At a charge of −1 the extra electrons spread widely from each of the search's usual starting structures that settled in PBEsol, whose conduction band lies too low. So three distorted starting structures were relaxed again at a k-point where that band lies 0.13 eV higher. None gave a settled structure with those electrons localised in the gap. A DX centre isn't ruled out.", "These further numbers aren't settled. A state at a charge of 0 isn't counted, since some of the charge is in a band. If it is counted, then by HSE06's own states, at +1 and 0, (+1/0) lies 0.22 eV inside the conduction band. The energy of so spread an electron depends on the cell. At its one k-point, the perfect crystal's lowest empty level lies 0.42 eV above the conduction-band bottom, and the electron gains up to 0.07 eV by exchange with itself."]}, "run_times": {"this_property": ["Our DFT code, r²SCAN single point, 2 runs (10 atoms): 12 s (32 k-points) and 15 s (128 k-points) on 4 vCPUs (AMD EPYC).", "Our DFT code, r²SCAN single point with band energies (10 atoms, 72 k-points, bands at 80 k-points): 10 s on 16 vCPUs (AMD EPYC).", "Our DFT code, r²SCAN single point with band energies, 2 runs (10 atoms): 9 s (48 k-points, bands at 4 k-points) and 18 s (72 k-points, bands at 22 k-points) on 4 vCPUs.", "Our DFT code, HSE06 single point with band energies (10 atoms, 48 k-points, bands at 2 k-points): 3.6 min on 16 vCPUs (AMD EPYC).", "Our DFT code, r²SCAN DFPT Γ-point phonons, permittivity and Born charges with their ground state (10 atoms, 128 k-points, further k-points of its own for the field's response): 8.3 min on 4 vCPUs (Intel Xeon 6975P-C).", "pydefect, finite-size charge corrections, 8 runs: 2 to 3 s each on 4 vCPUs, summing to 22 s.", "Its runs, timed or not, include those on the perfect crystal, and the semilocal search for the defect's structures."]}}